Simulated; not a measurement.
{"subject": "Diffusion of one Nb adatom on bare θ-TaN(0001), ending in Ta", "series": ["Adatoms on bare θ-TaN(0001), ending in Ta, in which the adatom changes", "Nb adatoms on bare faces of compounds and semiconductors, in which the substrate changes"], "substrate": "The cell has Ta₄₈N₃₆ and one adatom, in 10.15 × 10.15 Å at 120°, and is 24.1 Å high. The slab was cut from the bulk crystal, with 7 atomic layers, and Ta outermost on both sides. The lowest 3 are held at the bulk's places. Its lattice constants are r²SCAN+rVV10's. θ-TaN has the structure of WC, and isn't the usual hexagonal phase, ε. Barrier films are mostly cubic or amorphous. The clean slab was relaxed in each semilocal method, also from one random shake, which found nothing lower by over 0.02 eV.", "method": {"rev-vdW-DF2": "Plane-wave PAW in the DFT code, with a cutoff of 510 eV (the middle of a smooth one), 3 × 3 k-points centred on Γ, Gaussian smearing of 0.15 eV extrapolated to zero, and a dipole correction. Spin is collinear, with a free moment. Each site and saddle is converged to 0.03 eV/Å on DFT's own forces, and each saddle's DFT curvature along its path is negative or nearly zero, unless a doubt says otherwise. Forces had an SCF tolerance of 1e-6 eV an atom, which is looser than the default. Each energy had the default, and the program's search for lower electronic states. In a magnetic slab that search keeps the order of the slab's moments.", "r²SCAN+rVV10": "Converged in the same way in the same cell, with a cutoff of 510 eV. Its points began at rev-vdW-DF2's, and it had no search of its own for other sites or paths.", "RPBE": "Converged in the same way in the same cell, with a cutoff of 510 eV. Its points began at rev-vdW-DF2's, and it had no search of its own for other sites or paths.", "search": "The learned potential PET-MAD-S v1.6.0 and then PET-OMat-S v1.0.0, corrected to this case's 20 rev-vdW-DF2 points, proposed the structures. From 6 unlike places it found 2 sites and traced 2 paths between sites. Exchange with the surface's atoms isn't covered. Every energy here is DFT's, but which sites a saddle joins, and the stability of each point in other directions, rest on that corrected potential.", "left_out": "The energies have no zero-point or thermal part, and no spin–orbit coupling. The cell is neutral, and the surface has no defects but those named."}, "known_errors": ["Against 87 measured barriers on flat faces, mostly of metals, r²SCAN+rVV10's median error is 26% (0.08 eV), more often too high than too low, which misses our mark of 20%. Between cases that share an adatom or a substrate and differ by over 0.1 eV, it has the right order in 169 of 186 pairs, with a mean error of 47% of the mean difference. The measurements have errors too, and those of different laboratories sometimes differ severalfold. Only 9 of them aren't on metals (Ge(001), Si(001), TiO2(110), graphene), and there the median error is 31% (0.09 eV), or 26% in PBEsol.", "Against 26 measured adsorption energies of metal atoms, nearly all on metals, r²SCAN+rVV10's median error is 26% (0.53 eV; always guessing the measured median gives 15%), and it binds too strongly in 21. That misses our mark of 10%.", "A harder search from other starts, begun on another potential, was made for 19 random cases of this sort (4 slower ones, on the less symmetric faces above all, had not ended, and may do worse). It changed 1 of 18 barriers by over 0.03 eV (+0.12 eV), and 3 more had a value in only one of the searches. Rearranged structures are only met by chance, and it met one over 0.1 eV below the usual search's lowest in 4 of those cases. In one its lowest site was 0.1 eV (3%) lower.", "Thicker or wider slabs of this sort weren't tried with an adatom."], "meanings": "An adsorption energy is from the clean slab and the free atom, and is negative where the atom binds. A barrier for hopping is the highest saddle on the lowest route that was found from the adatom's lowest site to a copy of it, less that site's energy. A structure counts as rearranged, and not as a site, if an atom of the slab has left its place, or if the adatom lies over 2 Å below where it would touch the slab from above (by covalent radii).", "doubts": ["Some of these results are doubtful; see the notes after them."], "energies_eV": {"barrier for hopping, in the easiest direction": {"rev-vdW-DF2": 0.142, "r²SCAN+rVV10": 0.165, "RPBE": 0.124}, "adsorption energy": {"rev-vdW-DF2": -6.338, "r²SCAN+rVV10": -6.136, "RPBE": -5.602}}, "agreement_between_methods": ["The barrier for hopping spans 0.041 eV among these 3 methods, or 29% of their mean size.", "The adsorption energy spans 0.736 eV among these 3 methods, or 12% of their mean size.", "They agree on the sign of each energy that more than one of them gives."], "rates_per_second": {"about": "At 25, 100, 250 and 400 °C, for crossing one copy of that saddle from the site that its barrier counts from, by transition-state theory with no tunnelling or recrossing. Every method takes rev-vdW-DF2's prefactors, which treat the adatom alone, on a held slab, as a quantum harmonic oscillator. The prefactors haven't been checked against measurements, and an error of 0.1 eV in a barrier changes a rate 49-fold at 25 °C and 5.6-fold at 400 °C.", "hopping, in the easiest direction": {"prefactor": "1.6e12, 1.6e12, 1.6e12, 1.6e12 (from vibrations of 2.3, 2.3 and 6.3 THz at the site, and 3.2 and 6.3 THz across the saddle)", "note": "The barrier is under 3 kT from 250 °C in RPBE, and from 400 °C in rev-vdW-DF2 and r²SCAN+rVV10. The motion is then no longer by separate hops, and the rate is only a scale.", "rev-vdW-DF2": "6.5e9, 2.0e10, 7.0e10, 1.4e11", "r²SCAN+rVV10": "2.6e9, 9.6e9, 4.2e10, 9.5e10", "RPBE": "1.3e10, 3.4e10, 1.0e11, 1.9e11", "fastest_over_slowest": "4.9, 3.6, 2.5, 2"}}, "routes_in_rev-vdW-DF2": {"barrier for hopping, in the easiest direction": "Routes of this height span the whole plane. On the corrected potential one of them has 2 moves, of 1.7 and 1.7 Å, and advances by (0.0, 2.9) Å."}, "sites_and_saddles_in_rev-vdW-DF2": {"lowest site": {"nearest_neighbours_A": "3 Ta at 2.68", "height_over_the_clean_slab's_outermost_atom_A": 2.02, "most_displaced_atom_of_the_slab": "Ta, by 0.05 Å", "adatom's_Bader_charge_e": -0.04, "adatom's_Hirshfeld_moment_muB": 0.86, "cell's_moment_muB": 0.97, "change_in_the_work_function_eV": -0.83, "atoms_around_the_adatom_A": "Nb 0.00 0.00 0.00; Ta -1.72 0.00 -2.05; Ta 0.87 1.49 -2.05; Ta 0.87 -1.50 -2.05; N -0.84 1.47 -3.48; N -0.84 -1.47 -3.48; N 1.70 0.00 -3.48; Ta -1.69 2.93 -1.99; Ta -1.69 -2.93 -1.99; Ta 3.39 0.00 -1.99"}, "saddle of the hop": {"energy_over_the_lowest_site_eV": 0.142, "nearest_neighbours_A": "2 Ta at 2.60, 1 Ta at 3.09", "height_over_the_clean_slab's_outermost_atom_A": 2.07, "most_displaced_atom_of_the_slab": "Ta, by 0.06 Å", "adatom's_Bader_charge_e": 0.04, "adatom's_Hirshfeld_moment_muB": 1.21, "cell's_moment_muB": 1.45, "change_in_the_work_function_eV": -0.84, "adatom's_rough_share_of_the_motion_along_the_path": 0.98, "atoms_around_the_adatom_A": "Nb 0.00 0.00 0.00; Ta 1.38 -0.62 -2.11; Ta -1.22 0.88 -2.11; Ta -1.17 -2.02 -2.02; Ta 1.33 2.30 -2.05; N -0.34 -0.59 -3.54"}, "other site 1": {"energy_over_the_lowest_site_eV": 0.098, "nearest_neighbours_A": "3 Ta at 2.70", "height_over_the_clean_slab's_outermost_atom_A": 2.1, "most_displaced_atom_of_the_slab": "Ta, by 0.04 Å", "adatom's_Bader_charge_e": 0.03, "adatom's_Hirshfeld_moment_muB": 1.48, "cell's_moment_muB": 1.79, "change_in_the_work_function_eV": -0.85, "atoms_around_the_adatom_A": "Nb 0.00 0.00 0.00; Ta -0.84 1.47 -2.10; Ta -0.84 -1.47 -2.10; Ta 1.70 0.00 -2.10; N 0.00 0.00 -3.57; Ta -3.34 0.00 -2.08; Ta 1.67 2.90 -2.08; Ta 1.67 -2.90 -2.08"}}, "clean_surface": {"work_function_eV": {"rev-vdW-DF2": 5.22, "r²SCAN+rVV10": 5.22, "RPBE": 4.92}, "top_layer's_d_band_centre_from_the_Fermi_level_eV": {"rev-vdW-DF2": {"Ta": 1.27}}, "largest_Hirshfeld_moment_of_an_atom_muB": {"rev-vdW-DF2": 0.0, "r²SCAN+rVV10": 0.32, "RPBE": 0.0}}, "free_atom": {"moment_muB": {"rev-vdW-DF2": 5.0, "r²SCAN+rVV10": 5.0, "RPBE": 5.0}, "has_fractional_occupations_in": ["rev-vdW-DF2"]}, "notes_on_the_results": {"doubts": ["For the clean slab, the program warned in r²SCAN+rVV10 that a lower magnetic order may exist.", "For the lowest site, other site 1 and clean slab, the program warned in r²SCAN+rVV10 that it couldn't confirm the electronic state as the lowest.", "The clean slab is magnetic in r²SCAN+rVV10 (up to 0.32 μB on an atom), but not in rev-vdW-DF2 and RPBE. That magnetism may be an error of the functional, which its values then carry."]}, "run_times": ["r²SCAN+rVV10 relaxation of a clean slab (84 atoms): 3,736 s on 16 vCPUs (AMD EPYC).", "rev-vdW-DF2 relaxation of a clean slab, 2 runs (84 atoms): 76 to 416 s each on 16 vCPUs (AMD EPYC).", "search for sites and paths on the learned potential PET-MAD-S v1.6.0 (85 atoms): 78 s on 8 vCPUs (Intel Xeon).", "rev-vdW-DF2 single points that steer the search in the DFT code, 4 runs (85 atoms): 134 to 680 s each on 16 vCPUs (AMD EPYC, Intel Xeon).", "search for sites and paths on the learned potential PET-OMat-S v1.0.0, corrected to the DFT points so far, 4 runs (85 atoms): 108 to 182 s each on 8 vCPUs (AMD EPYC, Intel Xeon).", "rev-vdW-DF2 points that settle a minimum, and its search for lower states, in the DFT code, 2 runs (85 atoms): 839 to 954 s each on 16 vCPUs (AMD EPYC, Intel Xeon).", "rev-vdW-DF2 points that settle a saddle, and its search for lower states, in the DFT code (85 atoms): 3,996 s on 16 vCPUs (Intel Xeon).", "rev-vdW-DF2 single point of a clean slab, with the search for lower states, in the DFT code (84 atoms): 363 s on 16 vCPUs (AMD EPYC).", "rev-vdW-DF2 states of a free atom in the DFT code (1 atoms): 48 s on 8 vCPUs (AMD EPYC).", "rev-vdW-DF2 single points for the adatom's vibrations in the DFT code, 2 runs (85 atoms): 714 to 1,535 s each on 16 vCPUs (AMD EPYC, Intel Xeon).", "r²SCAN+rVV10 single point of a clean slab, with the search for lower states, in the DFT code (84 atoms): 2,567 s on 16 vCPUs (AMD EPYC).", "r²SCAN+rVV10 states of a free atom in the DFT code (1 atoms): 89 s on 8 vCPUs (AMD EPYC).", "r²SCAN+rVV10 points that settle a minimum, and its search for lower states, in the DFT code, 2 runs (85 atoms): 4,507 to 4,971 s each on 16 vCPUs (AMD EPYC, Intel Xeon 6975P-C).", "r²SCAN+rVV10 points that settle a saddle, and its search for lower states, in the DFT code (85 atoms): 5,394 s on 16 vCPUs (AMD EPYC).", "RPBE relaxation of a clean slab, 2 runs (84 atoms): 134 to 441 s each on 16 vCPUs (AMD EPYC).", "RPBE single point of a clean slab, with the search for lower states, in the DFT code (84 atoms): 514 s on 16 vCPUs (AMD EPYC).", "RPBE states of a free atom in the DFT code (1 atoms): 28 s on 8 vCPUs (AMD EPYC).", "RPBE points that settle a minimum, and its search for lower states, in the DFT code, 2 runs (85 atoms): 580 to 966 s each on 16 vCPUs (AMD EPYC, Intel Xeon).", "RPBE points that settle a saddle, and its search for lower states, in the DFT code (85 atoms): 4,919 s on 16 vCPUs (Intel Xeon)."]}